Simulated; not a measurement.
{"formula": "Rb2CuAuS2", "space_group": "C2/m", "property": "electric field gradients and quadrupole couplings", "method": {"name": "r²SCAN+rVV10", "program": "dft", "known_error": "These runs use's own PAW data, which differ from the ground state's."}, "notes": ["The gradients are for atoms at rest. Vzz is the tensor's principal value of largest size. A coupling is the size of eQVzz/h, for the isotope's tabulated quadrupole moment Q (Stone, IAEA, INDC(NDS)-0833, 2021).", "Spin–orbit coupling is left out, which can move the gradients at and beside Au. In our tests it moved some heavy elements' by next to nothing, and Bi's in Bi₂Se₃ by over half.", "The remaining notes are on the crystal's structure and ground state.", "r²SCAN+rVV10 puts Cu's and Ag's filled d levels too high, so such a compound's gap is typically 0.6 to 1.1 eV too narrow, and can close."], "caution": "Some of these results are doubtful; see the notes after them.", "values": {"sites": {"Rb": {"Vzz_1e21_V_per_m2": 1.36, "asymmetry": 0.41, "isotope": "87Rb", "quadrupole_coupling_size_MHz": 4.38, "highest_NQR_line_MHz": 2.25}, "Cu": {"Vzz_1e21_V_per_m2": -8.15, "asymmetry": 0.29, "isotope": "63Cu", "quadrupole_coupling_size_MHz": 43.4, "highest_NQR_line_MHz": 22.0}, "Au": {"Vzz_1e21_V_per_m2": -50.0, "asymmetry": 0.32, "Vzz_axis": "towards a neighbouring S", "isotope": "197Au", "quadrupole_coupling_size_MHz": 661, "highest_NQR_line_MHz": 336}, "S": {"Vzz_1e21_V_per_m2": 9.16, "asymmetry": 0.84, "isotope": "33S", "quadrupole_coupling_size_MHz": 15.4, "highest_NQR_line_MHz": 8.55}}}, "structure": {"cell": {"a": 14.646, "b": 4.841, "c": 5.187, "beta": 91.23}, "sites": [["Rb", "4i", 0.3496, 0, 0.2602], ["Cu", "2a", 0, 0, 0], ["Au", "2c", 0, 0, 0.5], ["S", "4i", 0.1251, 0, 0.226]], "relaxed_in": "r²SCAN+rVV10", "starting_structure": "a calculated one from the Open Quantum Materials Database"}, "ground_state": {"method": "r²SCAN+rVV10", "program": "dft", "energy_above_hull_meV_per_atom": 15, "magnetic_order": "none"}, "notes_on_the_results": {"notes": ["By Löwdin's projections in the DFT code, Au's d orbitals hold 9.70 electrons, and dxy + dx²−y² − (dxz + dyz)/2 − dz² is +0.23, with z along the axis of Vzz. These counts move charge from anions to cations, so they compare only between sites with like neighbours, and to about 0.03 electron. A positive imbalance makes Vzz more positive, but uneven p orbitals, which aren't counted, often outweigh it.", "The gradient at Au is less sure than the known error says. Those of linear gold(I) were 11 to 38% too small, and those of square-planar gold(III) up to 1.9 mm/s off, most of all where the measured one is near zero.", "Where the asymmetry is near 1, Vzz's sign and axis say little."]}, "run_times": {"this_property": ["r²SCAN+rVV10 single point with electric field gradients (6 atoms, 216 k-points): 25 s on 4 vCPUs (Intel Xeon).", "r²SCAN+rVV10 single point (6 atoms, 216 k-points): 21 s on 4 vCPUs (AMD EPYC).", "Together these used 3.1 vCPU-minutes."]}}